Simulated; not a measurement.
{"formula": "BaSrCuGa", "space_group": "R3m", "property": "plasma frequency and Fermi velocity", "method": {"name": "r²SCAN+rVV10", "program": "The DFT code and BoltzTraP2 26.3.1", "known_error": "In our tests on 28 metals, its plasma frequencies missed the measured ones by 13% in the median and were mostly too high, most of all in the magnets Fe and FeSn, at 1.7 and 2.6 times the measured."}, "notes": ["BoltzTraP2 interpolated the bands from 438 irreducible k-points. The sums over the Fermi surface are at 300 K, without spin–orbit coupling. The plasma frequency is Drude's, unscreened. All electrons are taken to have one mean free path λ, which isn't calculated. Correlations that make electrons heavier are left out.", "These are the figures of the magnetic order that is given, and can change much with that order."], "caution": "The crystal's structure or ground state is in some doubt; see the notes after the results.", "structure": {"cell": {"a": 4.406, "c": 24.833}, "sites": [["Ba", "3a", 0, 0, 0], ["Sr", "3a", 0, 0, 0.1689], ["Cu", "3a", 0, 0, 0.4221], ["Ga", "3a", 0, 0, 0.7552]], "relaxed_in": "r²SCAN+rVV10", "starting_structure": "a calculated one from the Alexandria database"}, "values": {"plasma_frequency_eV": 2.53, "rms_fermi_velocity_1e5_m_per_s": 3.28, "resistivity_times_mean_free_path_1e-16_ohm_m2": 32.6, "lowest_plasma_frequency_eV": 1.88, "highest_plasma_frequency_eV": 2.8, "resistivity_times_mean_free_path_along_best_axis_1e-16_ohm_m2": 27.8, "resistivity_times_mean_free_path_along_worst_axis_1e-16_ohm_m2": 49.8, "spin_polarisation_of_current_percent": -2}, "ground_state": {"method": "r²SCAN+rVV10", "program": "dft", "energy_above_hull_meV_per_atom": 33, "magnetic_order": "ferromagnetic", "kind_of_order_is_decided_in_this_method": false}, "notes_on_the_results": {"notes": ["The plasma frequency is 2.80 eV in the ab plane and 1.88 along c, with a root mean square of 2.53.", "The resistivity times λ is 27.8 × 10⁻¹⁶ Ω m² in the ab plane and 49.8 along c, with a harmonic mean of 32.6.", "The mean plasma frequency is 1.77 eV for the majority spin and 1.80 eV for the minority spin, which add in squares. In these sums the two spins have 0.66 and 0.13 states per eV and atom, with root-mean-square velocities of 2.52 and 5.71 × 10⁵ m/s. With one relaxation time, the current's spin polarisation is 2%, in favour of the minority spin.", "The remaining notes are on the crystal's structure and ground state.", "The magnetic order is undecided, since no order with opposed spins was tried. DFT often gives a metal weak moments that the real one lacks, so this one's may not be real."]}, "run_times": {"this_property": ["r²SCAN+rVV10 single point with band energies, 5 runs (4 atoms, 1,728 k-points, spin-polarised): from 39 s (bands at 438 k-points) to 48 s (bands at 320 k-points) on 16 vCPUs (AMD EPYC), summing to 3.6 min.", "BoltzTraP2, band interpolation and Boltzmann transport, 3 runs (4 atoms, 7 bands): from 10 s (66 irreducible k-points) to 11 s (169 irreducible k-points) on 4 vCPUs (AMD EPYC), summing to 31 s.", "Together these used 60 vCPU-minutes."]}}